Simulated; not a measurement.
{"material": "amorphous Si₈₄Al₁₆ oxynitride with 62% N", "family": "silicate glasses and oxynitrides", "design": {"base": "Si", "second": "Al", "second_percent": 16, "third": null, "third_percent": 0, "fourth": null, "fourth_percent": 0, "nitrogen": 62}, "nominal_atomic_percent": {"Al": 6.49, "N": 36.85, "O": 22.59, "Si": 34.07}, "method": "One cell of this glass, which learned potentials quenched from the melt and DFT then relaxed. One cell's values scatter about the glass's. Springs kept the hot anions from pairing. So fast a quench leaves more disorder than a real glass has, and the composition may really crystallise or unmix. VASP then calculated the cells in r²SCAN+rVV10 at one k-point, without spin. A cell counts as relaxed if no force is over 0.15 eV/Å. A learned potential proposes how the ions follow a strain or a field, and directions in which it slides are pinned. That can leave one cell's modulus a fifth too high. The moduli are Voigt's averages, an upper bound. Neighbours are counted within 1.32 times the cation's usual distance to its three nearest anions, and their means are over the cations. The mean bond length averages each kind of bond's median. The formation energy is from the elements' crystals and molecules, whose runs had their own cutoff and k-meshes, with no correction. The electrons' responses are plain r²SCAN's. The spectrum is of independent electrons on a finer mesh, with the empty bands raised by HSE06's shift. Tauc's line is fitted where α is 30,000 to 200,000 per cm, and no gap is given where it ends well below the cells' lowest transitions. The index is at 633 nm, from ε∞ in a finite field, with that spectrum's dispersion.", "check_against_measurements": {"summary": "Against measurements on dense films and bulk glasses of oxides and oxynitrides, this method's mean error, and its root-mean-square error in a change, were: density 1% low and 5% (45 cases); Young's modulus 18% low and 21% (29 cases); index 1% high and 3% (34 cases); dielectric constant κ 3% low and 37% (76 cases); Tauc gap 13% low and 23% (31 cases, and 1 with no value). Over amorphous materials of all sorts, they were 1% high and 2% for 50 bond lengths, and 1% high and 13% for 53 coordination numbers. No formation energy or thermal conductivity was compared.", "properties": {"density": {"bar": "met", "least_change_taken_as_resolved": "12%"}, "Young's modulus": {"bar": "missed, with an error in a change of 21% (23% among films), against a bar of 11% and 64% for predicting no change", "least_change_taken_as_resolved": "26%"}, "refractive index": {"bar": "missed, with an error in a change of 4.1% among films, against a bar of 3.5% and 19% for predicting no change", "least_change_taken_as_resolved": "7%"}, "dielectric constant κ": {"bar": "missed, with an error in a change of 37% (45% among films), against a bar of 15% and 90% for predicting no change", "least_change_taken_as_resolved": "57%"}, "Tauc gap": {"bar": "missed, with an error in a change of 23%, against a bar of 9% and 39% for predicting no change", "least_change_taken_as_resolved": "26%"}, "mean bond length": {"bar": "missed, with an error in a change of 2.7% among films, against a bar of 2% and 22% for predicting no change", "least_change_taken_as_resolved": "4%"}, "mean coordination number": {"bar": "missed, with an error in a change of 13% (15% among films), against a bar of 10% and 69% for predicting no change", "least_change_taken_as_resolved": "17%"}}}, "atoms_in_the_cell": {"Al": 7, "N": 37, "O": 23, "Si": 34}, "density_g_per_cm3": 2.961, "youngs_modulus_gpa": 198.51, "mean_coordination": 4.024, "mean_bond_length_angstrom": 1.736, "formation_energy_ev_per_atom": -1.777, "bulk_modulus_gpa": 126.83, "shear_modulus_gpa": 80.1, "failures": [], "structure_from_the_learned_potential": {"cubic_cell_side_angstrom": 10.451, "positions_angstrom": {"Al": [[3.094, 7.426, 2.133], [6.669, 3.29, 8.367], [5.555, 2.666, 0.621], [9.699, 10.111, 9.118], [4.478, 5.177, 0.032], [9.102, 2.49, 4.435], [6.375, 4.301, 5.263]], "N": [[9.033, 7.67, 1.585], [9.608, 5.674, 6.652], [5.989, 8.083, 8.051], [7.411, 10.191, 6.695], [3.994, 6.908, 6.496], [0.245, 3.962, 8.688], [4.326, 1.312, 0.578], [9.477, 6.437, 9.415], [6.877, 1.358, 1.064], [7.924, 3.932, 4.17], [1.582, 1.148, 1.478], [5.69, 8.678, 5.076], [5.311, 3.668, 9.535], [0.621, 2.662, 4.655], [4.526, 5.789, 8.517], [6.438, 7.884, 2.431], [3.784, 7.901, 3.684], [0.41, 9.358, 2.708], [1.471, 6.526, 7.925], [8.269, 3.948, 8.653], [1.738, 2.408, 9.919], [9.426, 10.273, 0.526], [0.231, 10.395, 5.255], [3.389, 8.139, 9.157], [9.146, 1.203, 3.025], [2.652, 4.876, 10.408], [5.53, 9.243, 0.103], [2.551, 0.528, 3.864], [8.301, 9.217, 3.952], [2.761, 9.219, 6.14], [2.591, 4.26, 3.021], [9.452, 2.357, 0.352], [0.759, 8.299, 10.36], [6.741, 5.758, 6.371], [8.181, 7.987, 6.34], [0.277, 9.011, 7.871], [5.118, 10.268, 2.799]], "O": [[8.288, 9.084, 9.037], [6.896, 1.62, 8.299], [2.397, 10.432, 9.647], [2.894, 3.748, 7.896], [0.717, 7.62, 5.535], [0.621, 3.938, 1.419], [6.957, 6.674, 0.084], [9.391, 1.286, 8.278], [8.35, 2.129, 5.985], [4.462, 10.389, 7.976], [2.724, 9.11, 1.43], [10.376, 4.989, 3.591], [2.32, 1.294, 6.493], [1.65, 5.112, 5.495], [8.493, 5.206, 1.623], [4.609, 2.36, 3.399], [1.715, 6.473, 1.865], [5.505, 3.591, 6.927], [5.047, 4.727, 4.247], [4.626, 0.746, 5.461], [8.344, 6.524, 4.057], [4.491, 6.813, 0.985], [4.945, 4.125, 1.588]], "Si": [[0.946, 9.093, 6.25], [8.598, 1.145, 1.31], [10.141, 8.91, 1.183], [9.463, 5.091, 8.297], [5.533, 6.621, 7.247], [7.324, 9.148, 5.378], [8.785, 5.017, 3.241], [0.649, 2.424, 0.825], [1.913, 4.913, 1.514], [2.723, 1.257, 0.163], [0.784, 6.189, 6.319], [4.266, 3.921, 3.119], [4.24, 0.873, 3.869], [8.235, 6.402, 5.907], [7.522, 8.775, 7.704], [4.859, 9.083, 8.912], [9.46, 2.805, 9.161], [5.297, 8.691, 3.428], [4.438, 4.095, 8.097], [1.424, 1.228, 5.087], [3.918, 8.149, 5.364], [1.819, 10.293, 2.488], [7.981, 1.199, 7.207], [9.734, 10.198, 3.766], [2.312, 8.947, 10.203], [5.917, 7.697, 0.818], [8.057, 7.867, 2.964], [5.537, 0.244, 1.139], [1.243, 4.181, 4.194], [1.877, 3.892, 9.191], [3.159, 6.851, 8.028], [0.309, 7.559, 8.856], [8.56, 6.433, 0.481], [3.572, 0.218, 6.615]]}}, "structure_relaxed_by_dft": {"cubic_cell_side_angstrom": 10.442, "positions_angstrom": {"Al": [[3.076, 7.428, 2.129], [6.662, 3.267, 8.371], [5.556, 2.676, 0.636], [9.692, 10.099, 9.113], [4.477, 5.182, 0.03], [9.091, 2.491, 4.438], [6.372, 4.28, 5.264]], "N": [[9.018, 7.657, 1.575], [9.605, 5.658, 6.64], [5.983, 8.076, 8.037], [7.436, 10.179, 6.684], [3.987, 6.894, 6.485], [0.247, 3.96, 8.684], [4.328, 1.323, 0.577], [9.464, 6.427, 9.402], [6.873, 1.362, 1.068], [7.906, 3.928, 4.165], [1.58, 1.139, 1.47], [5.689, 8.662, 5.07], [5.311, 3.669, 9.536], [0.616, 2.665, 4.655], [4.523, 5.786, 8.516], [6.429, 7.877, 2.425], [3.775, 7.903, 3.679], [0.408, 9.344, 2.709], [1.464, 6.516, 7.917], [8.263, 3.934, 8.639], [1.747, 2.419, 9.916], [9.414, 10.262, 0.528], [0.239, 10.386, 5.249], [3.384, 8.13, 9.143], [9.143, 1.204, 3.027], [2.644, 4.89, 10.395], [5.523, 9.235, 0.101], [2.551, 0.535, 3.859], [8.296, 9.207, 3.946], [2.759, 9.213, 6.145], [2.585, 4.264, 3.017], [9.446, 2.353, 0.354], [0.755, 8.289, 10.353], [6.736, 5.743, 6.368], [8.169, 7.963, 6.335], [0.279, 9.011, 7.868], [5.114, 10.265, 2.795]], "O": [[8.285, 9.062, 9.035], [6.902, 1.598, 8.319], [2.405, 10.426, 9.635], [2.9, 3.748, 7.888], [0.721, 7.616, 5.529], [0.621, 3.933, 1.417], [6.938, 6.653, 0.076], [9.393, 1.283, 8.274], [8.335, 2.144, 5.991], [4.463, 10.387, 7.97], [2.718, 9.112, 1.425], [10.354, 4.986, 3.587], [2.331, 1.304, 6.484], [1.657, 5.117, 5.48], [8.473, 5.193, 1.616], [4.608, 2.375, 3.412], [1.698, 6.471, 1.872], [5.506, 3.572, 6.927], [5.043, 4.738, 4.26], [4.634, 0.738, 5.451], [8.326, 6.518, 4.046], [4.476, 6.815, 0.985], [4.937, 4.139, 1.591]], "Si": [[0.951, 9.09, 6.25], [8.592, 1.145, 1.312], [10.13, 8.895, 1.183], [9.454, 5.079, 8.285], [5.53, 6.613, 7.232], [7.325, 9.132, 5.373], [8.764, 5.009, 3.235], [0.65, 2.417, 0.825], [1.908, 4.914, 1.51], [2.725, 1.259, 0.159], [0.786, 6.184, 6.314], [4.26, 3.936, 3.126], [4.24, 0.881, 3.859], [8.23, 6.381, 5.901], [7.52, 8.759, 7.701], [4.854, 9.074, 8.903], [9.46, 2.799, 9.156], [5.291, 8.687, 3.424], [4.443, 4.094, 8.095], [1.426, 1.233, 5.082], [3.912, 8.139, 5.359], [1.813, 10.282, 2.488], [7.978, 1.196, 7.206], [9.728, 10.188, 3.768], [2.306, 8.939, 10.183], [5.907, 7.69, 0.814], [8.047, 7.858, 2.956], [5.533, 0.247, 1.135], [1.237, 4.182, 4.187], [1.877, 3.9, 9.179], [3.154, 6.838, 8.019], [0.303, 7.555, 8.843], [8.546, 6.418, 0.471], [3.575, 0.221, 6.606]]}}, "run_times": ["melt and quench on the learned potential PET-MAD-S 1.6 (with VASP's single points, to correct its pressure), 6 runs (96 to 101 atoms): 4,574 to 8,436 s each on 4 vCPUs (AMD EPYC).", "r²SCAN+rVV10 relaxation in VASP, 6 runs (96 to 101 atoms): 129 to 412 s each on 16 vCPUs (AMD EPYC).", "r²SCAN response to a field in VASP, 4 runs (96 to 101 atoms): 693 to 919 s each on 16 vCPUs (AMD EPYC, Intel Xeon).", "r²SCAN+rVV10 force constants in VASP, 4 runs (96 to 101 atoms): 460 to 746 s each on 16 vCPUs (AMD EPYC).", "r²SCAN+rVV10 elastic constants in VASP, 6 runs (96 to 101 atoms): 536 to 1,148 s each on 16 vCPUs (AMD EPYC, Intel Xeon).", "HSE06 levels in VASP, 4 runs (96 to 101 atoms): 107 to 269 s each on 16 vCPUs (AMD EPYC).", "r²SCAN optical spectrum in VASP, 4 runs (96 to 101 atoms): 313 to 929 s each on 16 vCPUs (AMD EPYC, Intel Xeon)."]}